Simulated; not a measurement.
{"property": "capture of carriers at a defect's level", "host": "β-Si₃N₄", "formula": "Si3N4", "space_group": "P6_3/m", "defect": "C on a site of N next to Ge on a site of Si", "symbol": "C_N–Ge_Si", "level": "(+1/0)", "lies_on": "site 1 of N's 2 kinds (3 Si at a mean 1.73 Å in the crystal)", "series": ["Capture at the levels of C_N–Ge_Si in β-Si₃N₄", "Capture at the (+1/0) level of C_N in β-Si₃N₄, alone and with a neighbouring defect", "Capture at the (+1/0) level of Ge_Si in β-Si₃N₄, alone and with a neighbouring defect"], "method": "Every value is calculated by DFT, and not measured, in our plane-wave PAW DFT code. Each is under its method's name: the screened hybrid HSE06; DD-r²SCAN, which is r²SCAN with a share of 1/ε∞ = 0.248 of unscreened exact exchange; the middle-range hybrid HISS; or plain r²SCAN, whose gap is too narrow. The cell has 168 sites, on r²SCAN's lattice, with one mean-value k-point and smooth cutoffs centred on 480 eV (HSE06 and HISS) and 510 eV (DD-r²SCAN and r²SCAN). Each charge's start came from a search of many sites, shapes and spins in r²SCAN and HSE06, on an earlier build. HSE06 relaxed those starts. To find two states that a downhill path joins, one charge's structure is then given the other charge and relaxed. Each method relaxed both states at those spins, and followed each along the line through the minima, with closed shells kept unpolarised. Lower electronic states were searched for at both minima's structures, and not at the other points. The points take a looser SCF tolerance than the default, which moved a test's energy by under 0.2 meV. Where the carrier leaves its orbital on the defect, the difference of the two curves is extended as a straight line. Levels have Kumagai and Oba's correction (Phys. Rev. B 89, 195205), and count from that method's own band edges. The ions beyond the cell are added, as a second vibration that a point charge displaces, to the relaxation energies, Huang–Rhys factors, light, barriers and cross-sections. Cross-sections follow Alkauskas, Yan and Van de Walle (Phys. Rev. B 90, 075202), on each method's anharmonic curves. All take HSE06's electron–phonon coupling with the bands within 26 meV of the edge, uncorrected for the cell's charge, and a point charge's Sommerfeld factor at HSE06's harmonic mean mass. That analysis is by our own code. There is no spin–orbit coupling, dispersion term, vibrational entropy or narrowing of the gap by vibrations.", "lab_check": {"result": "This kind missed most of the marks that were set before it was compared with measurements. Only its levels passed. The figures are HSE06's, mostly for Si, Ge and GaN, and no gate oxide or silicon nitride was checked.", "levels": "Passed in HSE06 and DD-r²SCAN, and missed in the other two. 55 of 57 were found, and missed by 0.13 eV on average (10% of the gap), and by up to 0.67. DD-r²SCAN's missed by 0.13, HISS's by 0.18 and r²SCAN's by 0.28. Differences within a host missed by 0.14 eV, which is 90% of their mean size, though those over 0.2 eV had the right sign in 93% of pairs. The only three in oxides (Ga₂O₃ and ZnO) were all about 0.4 eV too shallow (34 to 71% of their depth). HSE06's gaps of GaN and AlN are 8% too narrow, and the other hybrids' 5 to 16% too wide. Oxides' gaps may be further off.", "relaxation_energies": "Missed. 20 were too large by 0.17 eV on average (53% of the measured mean), as an offset and not a factor, and the other hybrids' were larger still. In GaN about 0.07 eV of that comes from how the measured ones are defined. Changes within a host were good to 28%, and those over 0.1 eV had the right sign in 96% of pairs. Ten phonon energies were 37% too low, largely as they leave out the ions beyond the cell.", "light": "Missed. All 16 energies were too low, by 0.45 eV on average (17%; DD-r²SCAN's missed by 12% and HISS's by 11%) and by up to 1.3 in ZnO, though changes over 0.2 eV within a host all had the right sign. Ten widths in GaN were within 11% on average, but their order was unreliable.", "cross_sections": "Missed badly. 30 of 44 got a value. The 16 that release under three times their relaxation energy were off by a median factor of 10, and by up to 10⁵. The other 14 were off by a median factor of about 6,000, and by up to 10¹⁰ or more, nearly all too low, as were all 7 at attractive centres.", "barriers": "Missed. The cross-sections' own had a value for only 11, which missed by 0.02 eV on average, or as much as their size. Of the 16 classical barriers on the curves, 8 were under 0.1 eV, and the rest were 0.12 to 2.3 eV. So a high barrier or a small cross-section here doesn't show that the real capture is slow."}, "known_error": "A random sample, of 69 levels of 25 defects, was repeated in HSE06 in a cell about twice as large, at one k-point. In gaps over 2 eV the levels moved by 0.3% of the gap on average, the relaxation energies by 1.5% of their mean and the barriers by 5% of theirs. In narrower gaps those were 1.3%, 7% and 27%, the last mostly in a few cases. Cross-sections typically moved under twofold, but at worst by over 10⁵ (in Ge). By the later, fuller set of those repeats, about one in nine distances between the minima, and one in seven Huang–Rhys factors, moved by 10% or more. Searching 26 crossings in all coordinates changed their barriers by about 20% of their mean, and lowered 5 by over 0.1 eV. In a small cell, VASP's HSE06 repeated 172 sums of the two relaxation energies to 0.3% of their mean in the wider gaps, and to 0.5% in the narrower. In one more it ended in another electronic state, and was 55% higher. A barrier that rests on an extended curve is rough. Searching 61 defects again, with three times the random moves, found a lower state at 7 of their 183 stable charges (4%).", "definitions": "Q is the mass-weighted distance along the straight line from the higher charge's minimum (x = 0) to the lower's (x = 1). A charge's relaxation energy is its energy at the other's structure above its own minimum. Its phonon energy is from the cell's curvature along Q about that minimum, and its Huang–Rhys factor counts the phonons in its relaxation. A barrier on the curves is the least classical energy at which the two states meet, with the carrier at its band's edge. Tunnelling or a crossing off the line can make a real activation energy far lower, and a repulsive centre's field adds to it. Marcus's is (released − λ)²/4λ, for the mean relaxation energy λ, where the two are within twofold. A capture is inverted if it releases more than the final charge's relaxation energy. Light's energies are vertical ones, between the level and that band's edge. They're given where they lie in the gap and both charges keep the carrier on the defect, and don't show that it glows. A width is at half height, for a Gaussian. It takes one vibration along the line for all those in the cell, and so is narrower than they would give wherever soft and stiff ones both take part. A cross-section is for direct capture by many phonons alone, into one final structure, and is the coefficient over √(3kT/m), with the density-of-states mass. It leaves out capture through excited or hydrogen-like states, other vibrations, Auger capture and light, so a real one can be far larger. The carrier is taken to be in its band, though many oxides trap holes by themselves. A host's atom between the sites, with an empty site beside it, has sometimes just swung aside by about 1 Å, with its bonds whole. A small v is a vacancy.", "notes_with_values_in_HSE06_unless_they_name_another_method": ["Some of these results are doubtful; see the notes after them."], "band_gap_eV": {"HSE06": 5.77, "DD-r²SCAN": 6.95, "HISS": 6.62, "r²SCAN": 4.99}, "level_above_valence_band_eV": {"HSE06": 1.2, "DD-r²SCAN": 1.43, "HISS": 1.48, "r²SCAN": 0.38}, "distance_between_the_minima_u½Å": {"HSE06": 3.54, "DD-r²SCAN": 3.49, "HISS": 3.55, "r²SCAN": 3.43}, "longest_move_of_an_atom_Å": {"HSE06": 0.67, "DD-r²SCAN": 0.65, "HISS": 0.66, "r²SCAN": 0.64}, "part_of_each_relaxation_energy_from_ions_beyond_the_cell_eV": 0.21, "states": [{"charge": 1, "net_spin_μB": 0, "structure_in_HSE06": "One Ge lies on a 4-fold site of Si, with 3 N at 1.81 to 1.82 Å and 1 C at 1.95 Å. One C lies 0.67 Å from a 3-fold site of N, with 1 N at 1.65 Å, 2 Si at 1.90 Å and 1 Ge at 1.95 Å. Those two atoms are 1.95 Å apart.", "relaxation_energy_eV": {"HSE06": 1.37, "DD-r²SCAN": 1.32, "HISS": 1.47, "r²SCAN": 0.88}, "phonon_energy_meV": {"HSE06": 77, "DD-r²SCAN": 72, "HISS": 79, "r²SCAN": 67}, "Huang_Rhys_factor": {"HSE06": 17.0, "DD-r²SCAN": 17.0, "HISS": 18.0, "r²SCAN": 12.0}}, {"charge": 0, "net_spin_μB": 1, "structure_in_HSE06": "One Ge lies on a 4-fold site of Si, with 3 N at 1.82 to 1.83 Å and 1 C at 1.86 Å. One C lies on a 3-fold site of N, with 2 Si at 1.80 Å and 1 Ge at 1.86 Å. Those two atoms are 1.86 Å apart.", "relaxation_energy_eV": {"HSE06": 3.48, "DD-r²SCAN": 3.78, "HISS": 3.97, "r²SCAN": 3.42}, "phonon_energy_meV": {"HSE06": 43, "DD-r²SCAN": 46, "HISS": 47, "r²SCAN": 44}, "Huang_Rhys_factor": {"HSE06": 77.0, "DD-r²SCAN": 79.0, "HISS": 82.0, "r²SCAN": 75.0}}], "electron_capture": {"reaction": "C_N–Ge_Si(+1) + e⁻ → C_N–Ge_Si(0)", "centre": "attractive", "energy_released_eV": {"HSE06": 4.57, "DD-r²SCAN": 5.52, "HISS": 5.15, "r²SCAN": 4.61}, "barrier_rests_on_an_extended_curve_in": "r²SCAN", "barrier_on_the_curves_eV": {"r²SCAN": "0.2 to 0.5, by where the extension begins"}, "emitted_light_eV": {"HSE06": 1.08, "DD-r²SCAN": 1.73, "HISS": 1.18, "r²SCAN": 1.19}, "its_width_at_0_K_eV": {"HSE06": 0.71, "DD-r²SCAN": 0.84, "HISS": 0.78, "r²SCAN": 0.81}, "absorbed_light_that_frees_the_carrier_eV": {"DD-r²SCAN": 6.83, "HISS": 6.62}, "doubts_on_the_cross_section": "With the coupling at C_N–Ge_Si(+1) instead, HSE06 gives 1.9e-16 cm². An attractive centre often captures much faster through its hydrogen-like states.", "direct_multiphonon_cross_section_at_300_K_cm²": {"HSE06": 4.2e-15, "DD-r²SCAN": 9.1e-18, "HISS": 2.9e-15}, "its_range_among_the_hybrids_in_decades": 2.7, "in_HSE06": {"coupling_eV_per_u½Å": 0.083, "coupling_taken_at": "C_N–Ge_Si(0)", "Sommerfeld_factor_at_300_K": 14.0, "coefficient_at_300_K_cm³_per_s": 5.8e-08, "cross_section_cm²": {"150 K": 7.2e-15, "450 K": 3.7e-15}, "its_activation_energy_near_300_K_eV": -0.01}}, "hole_capture": {"reaction": "C_N–Ge_Si(0) + h⁺ → C_N–Ge_Si(+1)", "centre": "neutral", "energy_released_eV": {"HSE06": 1.2, "DD-r²SCAN": 1.43, "HISS": 1.48, "r²SCAN": 0.38}, "barrier_on_the_curves_eV": {"HSE06": 0.02, "DD-r²SCAN": 0.01, "HISS": 0.0}, "emitted_light_eV": {"DD-r²SCAN": 0.12}, "absorbed_light_that_frees_the_carrier_eV": {"HSE06": 4.68, "DD-r²SCAN": 5.22, "HISS": 5.45, "r²SCAN": 3.8}, "direct_multiphonon_cross_section_at_300_K_cm²": {"HSE06": 2.5e-14, "DD-r²SCAN": 1.8e-14, "HISS": 2.7e-14, "r²SCAN": 1.4e-17}, "its_range_among_the_hybrids_in_decades": 0.2, "in_HSE06": {"coupling_eV_per_u½Å": 0.027, "coupling_taken_at": "C_N–Ge_Si(+1)", "Sommerfeld_factor_at_300_K": 1.0, "coefficient_at_300_K_cm³_per_s": 2.9e-07, "cross_section_cm²": {"150 K": 3.6e-14, "450 K": 2.1e-14}, "its_activation_energy_near_300_K_eV": -0.01}}, "agreement_between_methods": {"the_level_lies": {"in the gap's lower half": "HSE06, DD-r²SCAN, HISS and r²SCAN"}, "the_lower_barrier_on_the_curves_is": {"the hole's": "HSE06, DD-r²SCAN and HISS"}, "the_electron's_capture_is": {"inverted": "HSE06, DD-r²SCAN, HISS and r²SCAN"}, "the_hole's_capture_is": {"not inverted": "HSE06 and r²SCAN", "inverted": "DD-r²SCAN and HISS"}, "range_of_λ_among_the_hybrids_as_percent_of_its_mean": 12}, "atoms_in_HSE06": {"orbital_that_takes_the_carrier": "By Löwdin's projections at x = 0.5 and one k-point, which can make like atoms differ, it has 55% on C1 (mostly p) and 22% on N1 (mostly p), and 1% on the half of the atoms that is furthest from the defect.", "bonds_and_near_distances_that_change_most_Å_from_+1_to_0": ["N1–C1 1.646 → 2.841", "Si3–N1 1.920 → 1.745", "Si4–N1 1.897 → 1.743", "N1–Si5 1.898 → 1.744", "Si2–C1 1.903 → 1.804", "Si1–C1 1.900 → 1.802"], "columns": "atom | place at x = 0, in Å from the defect's middle | move to x = 1, in Å | moments at x = 0 and 1, in μB | Bader charges likewise", "nearest_atoms": ["Ge1 | -0.74 0.56 -0.31 | 0.00 0.00 -0.04 | 0.00 0.05 | 2.10 2.12", "C1 | 0.74 -0.56 0.31 | 0.01 -0.01 -0.67 | 0.00 0.58 | -1.53 -1.96", "N1 | 0.69 -0.52 1.96 | -0.01 0.01 0.53 | 0.00 0.06 | -1.92 -2.36", "N2 | -0.86 1.60 1.17 | 0.09 -0.06 0.01 | 0.00 0.01 | -2.17 -2.17", "N3 | -0.72 1.51 -1.86 | -0.05 0.03 -0.04 | 0.00 0.01 | -2.14 -2.17", "N4 | -2.19 -0.54 -0.36 | -0.02 0.02 0.01 | 0.00 0.00 | -2.18 -2.19", "Si1 | 2.37 0.21 -0.28 | 0.01 0.00 -0.07 | 0.00 0.06 | 3.12 3.14", "Si2 | 0.49 -2.35 -0.28 | 0.00 -0.01 -0.07 | 0.00 0.06 | 3.12 3.14", "N5 | 3.27 -0.21 1.11 | -0.10 -0.05 -0.01 | 0.00 0.01 | -2.39 -2.39", "Si3 | -0.78 0.58 2.50 | 0.07 -0.04 0.06 | 0.00 0.01 | 3.15 3.19", "Si4 | 0.47 -2.33 2.49 | 0.00 0.09 0.05 | 0.00 0.01 | 3.16 3.19", "Si5 | 2.36 0.21 2.49 | -0.08 -0.04 0.05 | 0.00 0.01 | 3.16 3.19", "N6 | 0.67 -0.51 -3.14 | 0.00 0.00 -0.06 | 0.00 0.06 | -2.38 -2.36"]}, "curves_in_HSE06": {"columns": "x | Q in u½Å | the cell's energy in eV above its own minimum, of C_N–Ge_Si(+1) | of C_N–Ge_Si(0). Brackets mark a point that the curve leaves out, as one charge's electrons are changing their state there or before it, and a dash one that wasn't obtained.", "points": ["-0.37 | -1.32 | 2.690 | (6.711)", "-0.30 | -1.07 | 1.461 | (5.477)", "-0.22 | -0.78 | 0.616 | 4.573", "-0.18 | -0.65 | 0.385 | 4.289", "0.00 | 0.00 | 0.000 | 3.275", "0.17 | 0.59 | 0.142 | 2.300", "0.33 | 1.18 | 0.402 | 1.405", "0.50 | 1.77 | 0.658 | 0.750", "0.67 | 2.36 | 0.865 | 0.321", "0.83 | 2.95 | 1.023 | 0.079", "1.00 | 3.54 | 1.160 | 0.000", "1.22 | 4.32 | 1.380 | 0.137", "1.46 | 5.18 | 1.763 | 0.601", "1.71 | 6.04 | 2.361 | 1.407", "1.96 | 6.93 | 3.240 | 2.612"]}, "host_crystal": {"primitive_cell_Å": ["0.0000 0.0000 -2.9061", "3.8027 -6.5865 0.0000", "-7.6055 0.0000 0.0000"], "supercell_matrix": [[0, 2, 1], [0, 1, -1], [-4, -1, 0]], "nearest_image_Å": 13.2, "means_over_directions_in_r²SCAN": {"optical_permittivity": 4.02, "static_permittivity": 7.75, "mean_longitudinal_optical_phonon_meV": 130}, "masses_of_one_band_and_valley_in_HSE06": {"electron": {"density_of_states": 0.71, "harmonic_mean": 0.47}, "hole": {"density_of_states": 1.0, "harmonic_mean": 0.96}}}, "notes_on_the_results": {"notes_with_values_in_HSE06_unless_they_name_another_method": ["At the other charge's structure C_N–Ge_Si(+1) has a lower electronic state than the one whose values are given: by 0.07 eV in r²SCAN (net spin 0 μB).", "In HSE06, DD-r²SCAN, HISS and r²SCAN an atom moves by over 0.6 Å, so one straight vibration describes the change only roughly.", "In r²SCAN the range of the electron's barrier includes an extension from a point at which two orbitals seem to mix, which tends to be too high."]}, "run_times": ["HSE06 relaxation and search for lower electronic states in our DFT code, 3 runs (168 atoms): 19 to 24 s each on one H100.", "HSE06 in our DFT code: both charges' relaxations, the points of both curves, and the searches for lower electronic states (168 atoms): 153 s on one H100.", "HSE06 relaxation of the perfect supercell, and band edges in the primitive cell, in our DFT code (168 atoms): 27 s on one H200.", "HSE06 electron–phonon couplings with the band edges in our DFT code (168 atoms): 96 s on one H100.", "DD-r²SCAN in our DFT code: both charges' relaxations, the points of both curves, and the searches for lower electronic states (168 atoms): 178 s on one H100.", "DD-r²SCAN relaxation of the perfect supercell, and band edges in the primitive cell, in our DFT code (168 atoms): 17 s on one H200.", "HISS in our DFT code: both charges' relaxations, the points of both curves, and the searches for lower electronic states (168 atoms): 205 s on one H100.", "HISS relaxation of the perfect supercell, and band edges in the primitive cell, in our DFT code (168 atoms): 37 s on one H200.", "r²SCAN in our DFT code: both charges' relaxations, the points of both curves, and the searches for lower electronic states (168 atoms): 642 s on 32 vCPUs (Intel Xeon 6975P-C).", "r²SCAN relaxation of the perfect supercell, and band edges in the primitive cell, in our DFT code (168 atoms): 12 s on 32 vCPUs (AMD EPYC)."]}